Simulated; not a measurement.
{"material": "amorphous SiO₂/largely crystalline HfO₂ with an oxide layer of 50% Ge and 50% Li, at 3.6×10¹⁴ cations/cm²", "family": "thinner and thicker dipole layers between amorphous silica and largely crystalline hafnia", "design": {"dopant": "Li", "codopant": "Ge", "share": 50, "cations": 4}, "added_cations_1e14_per_cm2": {"Ge": 1.81, "Li": 1.81}, "method": "Learned potentials made this structure. NEP89 quenched the two films, and PET-MAD relaxed them, and then, with every mass set to 25 u, melted the middle of the stack at 5000 K, held it at 3200 K for 4.5 ps, cooled it to 1400 K in 9 ps and then to 100 K, and relaxed it. r²SCAN at 500 eV (PAW, Γ point, dipole correction) then relaxed it for up to 12 steps, towards 0.12 eV/Å. Atoms tagged 0 stayed where the potentials put them, and those tagged 2 moved as one body. The undoped stacks' and crystalline oxides' values were calculated beforehand in the DFT code, with the same PAW files. A threshold shift is the vacuum step of a blank, which is the same stack with a layer of HfO₂, less this stack's. The blank's layer has as many cations as this one. What HSE06 adds to the blank is taken from a blank with eight. No cell was tested for whether bonds still join the silica to the hafnia.", "check_against_measurements": "At this dose the method failed its check. With La, Al and Y, mean shifts from the blank were 0.165 V off, where predicting no shift gives 0.166, though the three came out in the measured order. From the stack with no layer, which wasn't the check's zero, they were 0.05 V off. The measured values were interpolated or scaled from other doses, and the other elements and quantities are unchecked at this one. No measured shift was compared for Ge. No measured shift was compared for Li.", "limits": "There is no silicon channel, gate metal or fixed charge, and the layer was put at the interface by hand. The potentials have no explicit long-range electrostatics. PET-MAD's energies favour large dipoles more than r²SCAN's do, so it probably exaggerates differences between layers. The slab's free faces can set its gap. The melt's height is fixed by an assumed volume for each oxide, which the added thickness mostly repeats.", "note": "This is one small glass. Its step scatters from glass to glass by 0.6 to 1.2 V, depending on the layer, so only the mean of many is a prediction. A state's shares are as the DFT code divides it among the atoms, and another division would give other shares.", "zero_of_the_shifts": "The blank only adds HfO₂ to HfO₂, which should shift nothing, yet its vacuum step lies 0.21 ± 0.05 V from that of the stack with no layer, for an unknown cause. So the zero of these shifts is unsure by about that much, and those from the blank were mostly more negative than the measured ones.", "threshold_shift_of_all_cells_V": {"mean": -0.476, "standard_error": 0.076, "cells": 126, "mean_from_the_stack_with_no_layer": -0.257}, "r2SCAN": {"vacuum_step_hafnia_less_silica_eV": -2.382, "slab_gap_eV": 3.724, "highest_filled_state_shares": {"O": 0.95, "Si": 0.04, "Hf": 0.0, "Li": 0.0, "Ge": 0.0}, "lowest_empty_state_shares": {"O": 0.47, "Si": 0.0, "Hf": 0.36, "Li": 0.0, "Ge": 0.17}, "threshold_shift_V": 0.427, "largest_force_left_eV_per_angstrom": 0.092, "dopants": {"Ge": {"effective_coordination_number": 5.45, "oxygen_bond_angstrom": 1.903, "share_of_its_oxygens_on_Si": 0.0, "share_of_its_oxygens_on_Hf": 1.0}, "Li": {"effective_coordination_number": 2.76, "oxygen_bond_angstrom": 2.009, "share_of_its_oxygens_on_Si": 0.4, "share_of_its_oxygens_on_Hf": 1.0}}, "Si_O_Si_bridges": 44, "oxygens_on_one_Si": 8, "O_O_bonds": 0}, "structure_from_the_learned_potentials": {"cell_angstrom": [10.5, 10.5, 27.0], "elements": "O O O O O Si O Si O O O O Si O Si O Si O Si O O O O Si O Si Si Si O Si O O O Si O Si Si O Si Si O O Si O O Si O Si O O O O O O O Si Si O O O O Si O O O O O O Si O O Si O O O O Hf O Hf Hf Hf Hf O O O O O O O Hf O O O O O O Hf O Hf Hf O O O O O O Hf O O O O Hf O Hf O O O Hf O Hf O O O O Hf O O O O O Hf Hf Hf O O Hf Hf O O Hf O Hf Hf Hf O Li O O O Li O Ge Ge", "tags": "111010001010100110011111111010010001111111010010001100111010000001000010112111222221212221211121221211112122112121212222221122122212111112112112111111111", "positions_angstrom": [[3.711, 2.117, 9.866], [2.739, 7.737, 9.784], [5.5, 6.188, 11.165], [7.817, 4.798, 7.884], [10.021, 4.463, 12.238], [1.522, 1.25, 6.133], [5.402, 3.393, 7.627], [4.64, 0.647, 6.264], [5.301, 7.673, 14.602], [2.52, 8.545, 5.313], [3.985, 4.809, 9.597], [1.077, 5.396, 6.613], [4.284, 0.674, 9.326], [9.558, 6.74, 7.845], [8.636, 4.002, 6.727], [9.528, 0.943, 9.276], [2.821, 7.683, 11.394], [3.071, 0.876, 6.019], [10.462, 2.067, 8.486], [4.088, 8.202, 12.267], [1.639, 8.613, 11.935], [7.589, 6.724, 9.655], [2.694, 7.171, 14.422], [9.302, 5.853, 12.778], [10.181, 1.222, 12.01], [0.046, 8.622, 12.16], [3.894, 8.124, 13.897], [1.106, 8.886, 6.03], [7.796, 6.054, 12.203], [4.436, 5.568, 5.632], [0.708, 10.421, 5.57], [0.361, 2.917, 9.755], [4.964, 9.688, 5.63], [10.241, 6.297, 6.425], [1.336, 2.779, 5.527], [6.407, 10.078, 11.508], [4.206, 5.257, 11.126], [7.769, 0.46, 11.253], [3.18, 2.775, 11.308], [9.358, 0.432, 10.83], [2.907, 6.084, 11.64], [9.784, 5.145, 9.837], [2.011, 4.146, 6.16], [9.836, 9.372, 10.904], [1.316, 8.785, 7.657], [4.153, 4.334, 8.111], [1.822, 3.724, 11.332], [5.995, 3.208, 6.102], [0.04, 7.7, 5.647], [4.352, 5.691, 7.252], [10.155, 7.073, 12.157], [10.268, 9.42, 13.538], [7.597, 3.036, 5.997], [9.241, 5.176, 5.758], [2.969, 10.231, 9.196], [0.261, 4.131, 10.797], [6.937, 6.899, 11.13], [9.753, 3.099, 7.468], [6.83, 8.486, 11.472], [5.626, 4.54, 5.238], [3.855, 8.33, 7.552], [4.02, 8.399, 5.922], [4.667, 7.1, 5.186], [5.421, 1.825, 5.498], [1.115, 1.322, 7.678], [5.332, 0.001, 10.369], [2.792, 3.655, 7.513], [5.012, 0.698, 7.848], [2.661, 8.774, 8.574], [3.067, 4.83, 5.118], [4.319, 3.834, 11.882], [8.626, 5.834, 8.813], [5.78, 3.351, 17.987], [7.9, 2.732, 17.103], [2.205, 2.072, 21.881], [9.213, 6.036, 14.369], [3.979, 9.647, 17.798], [5.819, 5.734, 18.271], [7.455, 8.47, 21.454], [2.203, 5.883, 20.359], [0.455, 8.471, 21.457], [0.455, 3.219, 21.456], [7.455, 6.997, 20.066], [0.555, 5.366, 16.187], [0.454, 9.721, 19.872], [0.253, 0.172, 16.126], [0.455, 1.748, 20.066], [5.706, 7.325, 21.88], [0.455, 4.471, 19.874], [5.855, 6.777, 16.37], [9.203, 9.764, 21.827], [7.597, 7.969, 16.04], [2.426, 8.405, 17.429], [9.095, 5.274, 18.1], [9.204, 2.072, 21.88], [9.221, 0.386, 18.151], [3.955, 8.47, 21.457], [7.454, 1.747, 20.066], [4.125, 0.923, 13.971], [5.704, 5.883, 20.358], [4.005, 5.857, 16.367], [3.916, 2.908, 16.371], [0.143, 2.533, 16.905], [0.311, 7.879, 16.18], [2.204, 7.323, 21.882], [9.177, 8.274, 18.0], [5.704, 0.634, 20.356], [9.204, 7.323, 21.882], [5.75, 0.386, 18.261], [5.582, 8.408, 17.567], [3.952, 4.469, 19.875], [0.396, 9.358, 17.631], [7.454, 9.72, 19.87], [2.054, 6.762, 16.24], [3.953, 9.72, 19.873], [2.162, 0.339, 18.199], [2.202, 9.765, 21.83], [2.204, 0.634, 20.357], [0.455, 6.998, 20.067], [9.205, 0.635, 20.355], [5.704, 2.074, 21.881], [5.704, 4.515, 21.832], [7.514, 0.341, 16.283], [2.044, 1.513, 14.639], [7.454, 3.219, 21.457], [3.955, 1.747, 20.067], [2.162, 5.683, 18.203], [3.954, 6.996, 20.07], [7.452, 4.47, 19.873], [2.202, 4.514, 21.833], [5.853, 1.784, 16.668], [9.205, 5.884, 20.357], [7.513, 9.404, 17.699], [4.058, 0.498, 16.334], [5.74, 1.908, 14.699], [2.204, 1.712, 16.661], [3.954, 4.37, 17.761], [9.204, 4.513, 21.83], [2.238, 3.184, 18.096], [0.23, 0.804, 13.921], [5.705, 9.765, 21.83], [0.541, 4.27, 17.828], [9.183, 6.621, 16.248], [3.955, 3.219, 21.458], [3.502, 9.616, 14.313], [6.745, 8.902, 14.333], [5.897, 10.442, 13.01], [9.149, 1.663, 14.742], [3.238, 1.528, 12.316], [7.336, 1.39, 13.848], [7.32, 5.345, 16.322], [9.161, 1.449, 16.564], [7.324, 4.373, 17.884]]}, "structure_after_r2SCAN": {"cell_angstrom": [10.5, 10.5, 27.0], "elements": "O O O O O Si O Si O O O O Si O Si O Si O Si O O O O Si O Si Si Si O Si O O O Si O Si Si O Si Si O O Si O O Si O Si O O O O O O O Si Si O O O O Si O O O O O O Si O O Si O O O O Hf O Hf Hf Hf Hf O O O O O O O Hf O O O O O O Hf O Hf Hf O O O O O O Hf O O O O Hf O Hf O O O Hf O Hf O O O O Hf O O O O O Hf Hf Hf O O Hf Hf O O Hf O Hf Hf Hf O Li O O O Li O Ge Ge", "tags": "111010001010100110011111111010010001111111010010001100111010000001000010112111222221212221211121221211112122112121212222221122122212111112112112111111111", "positions_angstrom": [[3.726, 2.135, 9.822], [2.691, 7.689, 9.739], [5.463, 6.208, 11.15], [7.817, 4.798, 7.884], [10.023, 4.484, 12.222], [1.522, 1.25, 6.133], [5.402, 3.393, 7.627], [4.64, 0.647, 6.264], [5.24, 7.733, 14.469], [2.52, 8.545, 5.313], [3.968, 4.81, 9.594], [1.077, 5.396, 6.613], [4.279, 0.674, 9.312], [9.558, 6.74, 7.845], [8.636, 4.002, 6.727], [9.476, 0.972, 9.235], [2.766, 7.675, 11.341], [3.071, 0.876, 6.019], [10.462, 2.067, 8.486], [4.036, 8.265, 12.16], [1.58, 8.601, 11.875], [7.583, 6.731, 9.645], [2.625, 7.236, 14.293], [9.264, 5.865, 12.712], [10.144, 1.259, 11.932], [-0.01, 8.644, 12.08], [3.83, 8.188, 13.782], [1.106, 8.886, 6.03], [7.743, 5.998, 12.164], [4.436, 5.568, 5.632], [0.708, 10.421, 5.57], [0.374, 2.908, 9.752], [4.964, 9.688, 5.63], [10.241, 6.297, 6.425], [1.336, 2.779, 5.527], [6.387, 10.069, 11.483], [4.18, 5.264, 11.118], [7.742, 0.456, 11.236], [3.163, 2.792, 11.249], [9.316, 0.448, 10.774], [2.887, 6.089, 11.646], [9.776, 5.136, 9.828], [2.011, 4.146, 6.16], [9.806, 9.396, 10.817], [1.316, 8.785, 7.657], [4.153, 4.334, 8.111], [1.821, 3.758, 11.298], [5.995, 3.208, 6.102], [0.04, 7.7, 5.647], [4.352, 5.691, 7.252], [10.059, 7.106, 12.067], [10.203, 9.459, 13.449], [7.597, 3.036, 5.997], [9.241, 5.176, 5.758], [2.971, 10.219, 9.218], [0.252, 4.132, 10.778], [6.91, 6.892, 11.108], [9.753, 3.099, 7.468], [6.818, 8.476, 11.483], [5.626, 4.54, 5.238], [3.855, 8.33, 7.552], [4.02, 8.399, 5.922], [4.667, 7.1, 5.186], [5.421, 1.825, 5.498], [1.115, 1.322, 7.678], [5.328, -0.005, 10.345], [2.792, 3.655, 7.513], [5.012, 0.698, 7.848], [2.661, 8.774, 8.574], [3.067, 4.83, 5.118], [4.3, 3.833, 11.864], [8.626, 5.834, 8.813], [5.701, 3.462, 17.85], [7.817, 2.834, 16.983], [2.123, 2.173, 21.739], [9.161, 6.092, 14.294], [3.904, 9.749, 17.655], [5.738, 5.845, 18.139], [7.373, 8.57, 21.312], [2.121, 5.984, 20.217], [0.372, 8.572, 21.315], [0.373, 3.32, 21.314], [7.373, 7.097, 19.924], [0.498, 5.459, 16.061], [0.372, 9.822, 19.73], [0.233, 0.252, 16.001], [0.373, 1.849, 19.924], [5.623, 7.425, 21.738], [0.373, 4.572, 19.732], [5.781, 6.869, 16.231], [9.12, 9.864, 21.685], [7.526, 8.06, 15.911], [2.365, 8.503, 17.292], [9.022, 5.376, 17.974], [9.121, 2.173, 21.738], [9.144, 0.499, 18.003], [3.873, 8.57, 21.315], [7.371, 1.848, 19.924], [4.075, 0.968, 13.885], [5.622, 5.984, 20.216], [3.931, 5.963, 16.247], [3.844, 3.013, 16.247], [0.056, 2.623, 16.789], [0.24, 7.969, 16.072], [2.122, 7.424, 21.74], [9.099, 8.399, 17.872], [5.621, 0.735, 20.214], [9.122, 7.423, 21.74], [5.66, 0.493, 18.126], [5.495, 8.511, 17.416], [3.87, 4.57, 19.733], [0.339, 9.454, 17.498], [7.372, 9.821, 19.728], [1.983, 6.856, 16.11], [3.87, 9.82, 19.731], [2.097, 0.442, 18.068], [2.12, 9.865, 21.688], [2.121, 0.735, 20.215], [0.372, 7.098, 19.925], [9.122, 0.736, 20.213], [5.622, 2.174, 21.739], [5.621, 4.616, 21.69], [7.416, 0.443, 16.152], [1.981, 1.604, 14.514], [7.372, 3.32, 21.315], [3.872, 1.848, 19.925], [2.079, 5.788, 18.074], [3.872, 7.097, 19.928], [7.37, 4.571, 19.731], [2.119, 4.615, 21.691], [5.774, 1.893, 16.535], [9.122, 5.984, 20.215], [7.427, 9.502, 17.55], [3.985, 0.602, 16.189], [5.672, 2.007, 14.573], [2.132, 1.814, 16.529], [3.876, 4.476, 17.621], [9.122, 4.614, 21.688], [2.159, 3.289, 17.957], [0.18, 0.845, 13.834], [5.623, 9.866, 21.687], [0.468, 4.367, 17.69], [9.117, 6.719, 16.14], [3.872, 3.32, 21.316], [3.426, 9.664, 14.231], [6.714, 8.93, 14.178], [5.867, 10.442, 12.982], [9.089, 1.726, 14.626], [3.191, 1.515, 12.22], [7.27, 1.449, 13.737], [7.238, 5.427, 16.193], [9.072, 1.567, 16.44], [7.245, 4.47, 17.75]]}, "run_times": ["melt and quench of 2 cells with the learned potential PET-MAD, 64 runs (153 atoms): 1,897 to 5,195 s each on 4 vCPUs (AMD EPYC, Intel Xeon).", "r²SCAN relaxation, 127 runs (153 atoms): 91 to 842 s each on 16 vCPUs (AMD EPYC, Intel Xeon).", "HSE06 single point, 4 runs (153 atoms): 380 to 517 s each on 16 vCPUs (AMD EPYC)."]}